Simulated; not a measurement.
{"formula": "Rb2LiAlF6", "space_group": "R-3m", "property": "band gap", "method": {"name": "HSE06, without phonons or spin–orbit coupling, but for the values that name the coupling", "program": "dft"}, "values": {"band_gap_eV": 9.8, "gap_type": "direct", "valence_top_at": "Γ", "conduction_bottom_at": "Γ", "least_direct_gap_eV": 9.8, "band_gap_with_spin_orbit_eV": 9.8}, "structure": {"cell": {"a": 5.782, "c": 27.933}, "sites": [["Rb", "6c", 0, 0, 0.1276], ["Rb", "6c", 0, 0, 0.2823], ["Li", "6c", 0, 0, 0.4036], ["Al", "3a", 0, 0, 0], ["Al", "3b", 0, 0, 0.5], ["F", "18h", 0.1437, 0.8563, 0.4608], ["F", "18h", 0.1509, 0.8491, 0.0371]], "relaxed_in": "r²SCAN", "starting_structure": "a calculated one from the Open Quantum Materials Database"}, "ground_state": {"method": "r²SCAN", "program": "dft", "energy_above_hull_meV_per_atom": 0, "band_gap_eV": 8.5, "magnetic_order": "none"}, "notes_on_the_results": {"notes": ["Spin–orbit coupling doesn't change the gap in r²SCAN on this structure, and so is taken not to change HSE06's."], "on_the_method": {"known_error": "In our tests on 19 halides to which it gave over 6 eV, HSE06 was 2 eV narrower than the measured gap on average."}}, "run_times": {"this_property": ["HSE06 single point with band energies (20 atoms, 25 k-points, bands at 3 k-points): 21 s on 16 vCPUs (Intel Xeon).", "r²SCAN+SOC single point with band energies (20 atoms, 32 k-points, with a search for the band edges over many further k-points): 7 s on 16 vCPUs (AMD EPYC).", "Together these used 7.5 vCPU-minutes.", "Of these, the runs added for a study of the band edges with spin–orbit coupling (methods run: r²SCAN+SOC) used 1.9 vCPU-minutes.", "A calculation may also rest on runs that weren't added for it."]}}